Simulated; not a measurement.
{"formula": "BaCr2As2", "space_group": "I4/mmm", "property": "thermal expansion", "method": {"name": "the quasi-harmonic approximation to first order (Grüneisen's relation), by finite displacements in r²SCAN", "program": "The DFT code for the forces and stresses, with our own scripts for the phonons and their sums", "known_error": "In our test of r²SCAN on 24 metals, mostly elements, the mean coefficient near 300 K was typically 10% from the measured one, and nine in ten were within 27%, while along an axis r²SCAN and PBEsol differed by up to 7 × 10⁻⁶/K in seven metals, and by 17 in a layered one."}, "notes": ["The phonons are frozen waves at 6 special wavevectors, in supercells of up to 30 atoms, with the crystal pulled and pushed by up to 0.8%.", "The modes and the stiffness are kept as at 0 K, so above 300 K a real crystal's coefficient usually rises further than these do.", "The full quasi-harmonic approximation, which lets the crystal soften as it swells, is no surer than the first order. Here the full approximation takes each frequency as a straight line in the strain. In our test on seven cubic crystals, a fifth to a third of its rise over the first-order value came from that simplification.", "The listed modes are at the volume of 0 K, and their Grüneisen parameters are for pressure from all sides. A single mode's is less sure than a group's, above all at a low frequency.", "In a metal the axes are much less sure than their mean.", "Left out are defects, melting and other changes of phase, and any anharmonicity beyond the modes' shift with strain.", "The spins are held in their order of 0 K at every temperature, so the change of volume as that order is lost, as in Invar, is left out too, as is their heat capacity.", "Heat's excitation of an ion's low-lying d or f levels isn't calculated, so where such levels are unequally filled the axes can be far off.", "In our test of r²SCAN on magnetic metals, the mean coefficient was 1% too high for Fe, 18% too high for Co, 19% too low for Ni (against values from memory), and 2.4 times the measured one for Cr, which is near its Néel point.", "A mean coefficient is over the directions, and at one temperature unless a range is named. The bulk moduli are Reuss's bound. Those at 0 and 300 K are the static lattice's at those temperatures' volumes, so they have only the softening that comes from swelling. The modes are grouped by frequency, and their Grüneisen parameters are weighted by heat capacity. Those, the thermal pressures and any compliances are at the volume of 0 K with zero-point motion, and the mean coefficient is the thermal pressure over three times the modulus there.", "Wavevectors q are in the reciprocal axes of the conventional cell.", "The remaining notes are on the crystal's structure and ground state.", "r²SCAN can give a metal moments that are too large, or that the real one lacks, and can choose the wrong order.", "r²SCAN's large moments on Cr made several metals' volumes over 5% too large in our tests."], "caution": "Some of these results are doubtful; see the notes after them.", "structure": {"cell": {"a": 4.177, "c": 12.958}, "sites": [["Ba", "2a", 0, 0, 0], ["Cr", "4d", 0, 0.5, 0.25], ["As", "4e", 0, 0, 0.3595]], "relaxed_in": "r²SCAN", "starting_structure": "a calculated one from the Materials Project"}, "values": {"mean_linear_expansion_at_300_K_1e-6_per_K": 15.7, "expansion_by_axis_at_300_K_1e-6_per_K": {"a": 16.5, "b": 16.5, "c": 14.2}, "thermal_pressure_by_axis_at_300_K_MPa_per_K": {"a": 2.5, "b": 2.5, "c": 2.4}, "compliances_at_0_K_per_TPa": {"S11 + S12": 13.8, "S13": -7.57, "S33": 21.5}, "mean_linear_expansion_by_temperature_1e-6_per_K": {"100 K": 11.7, "200 K": 14.8, "300 K": 15.7, "400 K": 16.1, "500 K": 16.3, "700 K": 16.6, "1000 K": 16.9, "1300 K": null}, "mean_linear_expansion_from_300_to_1000_K_1e-6_per_K": 16.5, "fully_quasi_harmonic_expansion_at_300_K_1e-6_per_K": 17.1, "electrons_part_of_expansion_1e-6_per_K": 0.2, "mean_gruneisen_parameter_at_300_K": 1.42, "mean_frequency_by_third_of_the_modes_cm-1": {"lowest": 73, "middle": 135, "highest": 239}, "gruneisen_parameter_by_third_of_the_modes": {"lowest": 1.7, "middle": 1.4, "highest": 1.2}, "part_of_mean_expansion_by_third_of_the_modes_1e-6_per_K": {"lowest": 6.4, "middle": 5.0, "highest": 4.0}, "thermal_pressure_at_300_K_MPa_per_K": 2.5, "zero_point_swelling_percent_of_volume": 0.48, "volume_at_300_K_Å3_per_atom": 22.96, "density_at_300_K_g_per_cm3": 5.66, "static_bulk_modulus_GPa": 54, "bulk_modulus_at_0_K_GPa": 53, "bulk_modulus_at_300_K_GPa": 51, "heat_capacity_at_constant_pressure_at_300_K_J_per_K_mol_atoms": 24.6, "specific_heat_at_300_K_J_per_g_K": 0.314, "electrons_part_of_heat_capacity_J_per_K_mol_atoms": 0.4, "calculated_wavevectors": [{"at": "q = (0, 0, 1/3)", "percent_of_zone": 7.4, "modes_as_cm-1_and_gruneisen_parameter": [[21, 2.3], [21, 2.3], [31, 1.5], [80, 2.8], [80, 2.8], [99, 2.6], [111, 1.0], [111, 1.0], [158, 1.5], [204, 1.28], [241, 1.24], [242, 1.03], [242, 1.03], [248, 1.17], [248, 1.17]]}, {"at": "q = (0, 0, 1)", "percent_of_zone": 3.7, "modes_as_cm-1_and_gruneisen_parameter": [[55, 2.9], [55, 2.9], [61, 2.1], [61, 2.1], [80, 2.3], [82, 1.5], [113, 1.2], [113, 1.2], [130, 2.0], [202, 1.28], [244, 1.03], [244, 1.03], [248, 1.17], [248, 1.17], [250, 1.28]]}, {"at": "q = (1/3, 0, 0)", "percent_of_zone": 14.8, "modes_as_cm-1_and_gruneisen_parameter": [[53, 2.5], [60, 2.2], [82, 2.2], [86, 2.3], [86, 1.0], [92, 1.7], [100, 1.0], [125, 0.9], [155, 1.4], [193, 1.42], [225, 1.29], [243, 1.15], [243, 1.2], [244, 1.04], [247, 1.13]]}, {"at": "q = (1/3, 0, 2/3)", "percent_of_zone": 29.6, "modes_as_cm-1_and_gruneisen_parameter": [[56, 0.8], [59, 2.7], [68, 0.3], [75, 2.0], [86, 2.8], [101, 1.2], [104, 2.3], [128, 1.0], [148, 1.4], [190, 1.42], [225, 1.26], [241, 1.15], [245, 1.05], [247, 1.12], [249, 1.21]]}, {"at": "q = (1/3, 1/3, 1/3)", "percent_of_zone": 29.6, "modes_as_cm-1_and_gruneisen_parameter": [[71, 2.3], [76, 0.9], [80, 0.8], [83, 1.5], [99, 1.6], [100, 1.8], [107, 1.0], [137, 1.1], [157, 1.3], [178, 1.23], [206, 1.12], [233, 1.34], [235, 1.26], [248, 1.16], [250, 1.17]]}, {"at": "q = (1/3, 1/3, 1)", "percent_of_zone": 14.8, "modes_as_cm-1_and_gruneisen_parameter": [[63, 1.7], [74, 0.9], [82, 1.4], [89, 2.2], [97, 0.8], [100, 1.4], [108, 1.3], [136, 1.2], [152, 1.3], [178, 1.25], [204, 1.13], [234, 1.32], [235, 1.25], [246, 1.15], [253, 1.17]]}]}, "ground_state": {"method": "r²SCAN", "program": "dft", "energy_above_hull_meV_per_atom": 0, "magnetic_order": "antiferromagnetic"}, "notes_on_the_results": {"notes": ["As a check, a set that samples the zone more coarsely (3 special wavevectors, in supercells of up to 20 atoms) gives a mean coefficient of 16.3 × 10⁻⁶/K and a mean Grüneisen parameter of 1.47, both at 300 K. Along an axis the two sets' coefficients differ by up to 1.5 × 10⁻⁶/K. Both sets were chosen by the learned potential PET-OMat, which gives 24.7 × 10⁻⁶/K for the mean coefficient at 300 K, on a structure that the potential relaxed and DFT didn't.", "By 1300 K its length along an axis has changed by over 1.7%, beyond which this first-order theory isn't trusted. At face value, and if the crystal stays solid, its mean coefficient is 17.2 × 10⁻⁶/K at 1300 K, which isn't counted as a result.", "In the coarser set of wavevectors, the Grüneisen parameters of the groups of modes differ by up to 0.13, and their mean frequencies by up to 3%.", "No mode at these wavevectors has a negative Grüneisen parameter.", "In DFT the crystal has no imaginary mode at the wavevectors that were calculated for these numbers, near the volume that zero-point motion gives it. The electrons are smeared by 0.25 eV, which can hide an instability that comes from states near the Fermi level. The crystal is stable throughout the zone in the learned potential PET-OMat, on a structure that the potential relaxed and DFT didn't.", "A separate calculation of its harmonic spectrum, by frozen waves, found no imaginary mode at its own wavevectors."]}, "run_times": {"this_property": ["The learned potential PET-OMat, relaxation, and quasi-harmonic phonons in supercells (5-atom unit cell): 41 s on 4 vCPUs (AMD EPYC).", "r²SCAN single point, 120 runs (spin-polarised): from 7 s (10 atoms, 392 k-points) to 4.2 min (30 atoms, 48 k-points) on 16 vCPUs, summing to 3.4 h.", "Together these used 54 vCPU-hours."]}}